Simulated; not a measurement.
{"formula": "LiTa3O8", "space_group": "C2/c", "property": "point defect", "of": {"defect": "O vacancy", "site": ["O", "8f", 0.1461, 0.0491, 0.0639]}, "method": {"name": "DD-RSH-CAM supercell at one k-point, with the atoms relaxed from where r²SCAN left them after a search in PBEsol, and corrected for its size, with r²SCAN's changes of energy in a larger supercell of 192 atoms", "program": "VASP 6.6.1, with our DFT code for the band gap and the permittivities, and pydefect 0.10.1 for the correction", "known_error": "Seven anion vacancies' levels were 0.2 eV from measured ones on average; those tests had no larger supercell and no relaxation in the hybrid."}, "notes": ["VASP then relaxed the perfect cell and three of the defect's structures in DD-RSH-CAM, on the same lattice. The perfect cell's atoms moved by up to 0.05 Å, which gained 0.62 eV, and the defect's structures were given the same moves beforehand. The valence-band top is the perfect cell's highest level, moved by r²SCAN's step from its k-point to the true top. The gap of 6.21 eV is DD-RSH-CAM's by our DFT code on r²SCAN's structure, plus the 0.13 eV by which relaxing widened it at the cell's k-point. These values leave out spin–orbit coupling, which narrows the ground state's gap by 0.03 eV. DD-RSH-CAM's share of exact exchange falls from 100% at short range to 21% at long range, which is the inverse of the crystal's electronic permittivity, and is half way between at 0.3 Å. Where a band edge is made of d levels whose shell isn't full, DD-RSH-CAM's gap can be far too wide: by 1 to 3 eV in the monoxides from MnO to NiO (Liu et al., 2020, J. Phys.: Condens. Matter 32, 015502). In our tests it is 0.7 eV too wide in TiO₂, whose shell is empty, and in LiCoO₂, whose cobalt has no moment, it is 6.5 eV where HSE06 gives 4.2.", "An element's sites are numbered in the order in which the structure lists them.", "The remaining notes are on the crystal's structure and ground state.", "In a wide-gap oxide of Ti, V, Nb, Ta, Mo or W, the gap in r²SCAN is typically 0 to 15% below the measured edge of absorption, by our tests."], "caution": "Some of these results are doubtful; see the notes after them.", "structure": {"cell": {"a": 9.429, "b": 11.565, "c": 5.045, "beta": 90.95}, "sites": [["Li", "4e", 0, 0.1571, 0.25], ["Ta", "4e", 0, 0.6692, 0.25], ["Ta", "8f", 0.2406, 0.0868, 0.7463], ["O", "8f", 0.1167, 0.197, 0.6048], ["O", "8f", 0.1166, 0.3219, 0.0754], ["O", "8f", 0.1325, 0.4365, 0.5817], ["O", "8f", 0.1461, 0.0491, 0.0639]], "relaxed_in": "r²SCAN", "starting_structure": "a calculated one from the Materials Project"}, "values": {"host_band_gap_eV": 6.21, "stable_charges": [2, 1, 0], "further_charges_may_be_stable": true, "transition_levels": [{"charges": "+2/+1", "above_valence_band_eV": 4.72, "below_conduction_band_eV": 1.49}, {"charges": "+1/0", "above_valence_band_eV": 4.8, "below_conduction_band_eV": 1.41}], "capture_of_a_carrier": {"charge_before": 1, "captures": "hole", "zero_phonon_line_eV": 4.72, "relaxation_energy_eV": 1.53, "mean_phonon_energy_meV": 63, "huang_rhys_factor": 24.4, "classical_barrier_to_nonradiative_capture_eV": 1.66, "emission_peak_if_radiative_eV": 3.19, "emission_width_at_300_K_eV": 0.8}}, "ground_state": {"method": "r²SCAN", "program": "our DFT code", "energy_above_hull_meV_per_atom": 0, "magnetic_order": "none"}, "notes_on_the_results": {"notes": ["Charges from +2 to 0 were calculated, in a supercell of 96 atoms whose images lie 10.1 Å apart. There, at one mean-value k-point, away from Γ, VASP relaxed 18 defect structures with PBEsol, and then, with r²SCAN, the best at each charge that the defect held. A relaxation stops, often at its first step in the second functional, once it is predicted to gain under 4 meV more in the first or 8 meV in the second, and that gain is counted. One that runs out of steps may have up to 50 meV left. The size correction (after Kumagai and Oba) uses a static permittivity of 24 to 30 by axis. Each of three sites of O had its own search through the charges. The numbers here are for the site O4, on which the defect costs least in r²SCAN, to within 0.1 eV, in mid-gap. Of the four sites that O has, only three were calculated.", "With r²SCAN, VASP also relaxed the states that are stable or nearly so in a larger supercell, of 192 atoms whose images lie 13.7 Å apart, and corrected them likewise. That changed their energies by +0.09 eV at +2, +0.02 eV at +1 and 0.00 eV at 0. DD-RSH-CAM wasn't run in that cell, and its energies at those charges are given the same changes.", "As the Fermi level rises through the gap, the defect's charge goes from +2 to +1, then 0. (+2/+1) lies 4.72 eV above the valence-band top and 1.49 eV below the conduction-band bottom. (+1/0) lies 4.80 eV above the valence-band top and 1.41 eV below the conduction-band bottom. No negative state was found to be stable in the gap.", "Counting from the valence-band top, the study from r²SCAN's energies, in HSE06's gap of 4.9 eV, has (+2/+1) at 3.76 eV; (+1/0) at 3.94 eV. That puts (+2/+1) 1.18 eV and (+1/0) 1.00 eV below HSE06's conduction-band bottom.", "At a charge of +2, its 2 nearest Ta (at first 1.88 to 2.00 Å away) move about 0.3 Å outwards, and its nearest Li (at first 2.12 Å away) moves about 0.5 Å outwards. At a charge of +1, with one unpaired electron and 53% of the atoms' spin on one Ta, its 2 nearest Ta (at first 1.88 to 2.00 Å away) move about 0.15 Å outwards, and its nearest Li (at first 2.12 Å away) moves about 0.45 Å outwards. At a charge of 0, its 2 nearest Ta (at first 1.88 to 2.00 Å away) move about 0.05 Å inwards, and its nearest Li (at first 2.12 Å away) moves about 0.35 Å outwards.", "The defect's own relaxation in DD-RSH-CAM gained 0.07 eV at +2, 0.05 eV at +1 and 0.04 eV at 0.", "At a charge of +1 the defect can capture a hole from the valence-band top, which frees 4.72 eV. The atoms then move, by 4.5 amu^½ Å in mass-weighted distance, and give 1.53 eV to phonons, so the emission peaks at 3.19 eV. Of that relaxation, 0.37 eV is the correction for the cell's size, mostly for the ions' polarisation beyond it. The motion and its forces are only those within the cell. By the forces that set off that motion, the phonons' mean energy is 63 meV, and so the Huang–Rhys factor is 24. That makes the band 0.73 eV wide at half its height in the cold, and 0.80 eV at 300 K. The two states' parabolas cross 1.7 eV up, which is the classical barrier to capture without light. Any error in DD-RSH-CAM's gap passes into these energies. Stiff modes rule the phonons' mean energy, so the Huang–Rhys factor is a lower bound. This hybrid's light wasn't checked against measurement.", "No run was made at a negative charge, since the search stops where PBEsol shows no level of the defect's own for more electrons, so such a state isn't ruled out.", "The levels on the other sites are only for information, and are from r²SCAN's energies in the first supercell, counted from HSE06's valence-band top. On O2 it costs 0.08 eV more in mid-gap, and has (+2/+1) at 4.08 eV; (+1/0) at 4.48 eV. On O1 it costs 0.61 eV more in mid-gap, and has (+2/0) at 3.86 eV. Another site is within 0.1 eV of the cheapest somewhere in the gap, and its donor and deepest levels may differ from the reported site's by over 0.25 eV, so the real crystal may have both sites' levels.", "The charge +1 is stable by only 0.04 eV, which is within this method's error, so it may not be stable at all."]}, "run_times": {"this_property": ["Our DFT code, r²SCAN DFPT permittivity and Born charges with their ground state (24 atoms, 36 k-points, further k-points of its own for the field's response): 13 s on 16 vCPUs (AMD EPYC).", "Our DFT code, RPA@r²SCAN dielectric matrix at one q-point with its ground state (24 atoms, 2 k-points, 1,147 empty bands, 150 eV screening cutoff): 29 s on 16 vCPUs (AMD EPYC).", "Our DFT code, DD-RSH-CAM single point (24 atoms, 24 k-points): 81 s on 16 vCPUs (AMD EPYC).", "Our DFT code, DD-RSH-CAM's screened stand-in single point with band energies (24 atoms, 24 k-points, bands at 6 k-points): 2.4 min on 16 vCPUs (AMD EPYC).", "Our DFT code, r²SCAN single point (24 atoms, 36 k-points): 7 s on 4 vCPUs (AMD EPYC 9R45).", "Our DFT code, HSE06 single point with band energies (24 atoms, 24 k-points, bands at 6 k-points): 64 s on 16 vCPUs (AMD EPYC).", "Our DFT code, r²SCAN single point with band energies (24 atoms, 90 k-points, bands at 4 k-points): 7 s on 16 vCPUs (AMD EPYC).", "Our DFT code, r²SCAN DFPT Γ-point phonons, permittivity and Born charges with their ground state (24 atoms, 36 k-points, further k-points of its own for the field's response): 52 s on 16 vCPUs (AMD EPYC).", "pydefect, finite-size charge corrections, 24 runs: 2 to 3 s each on 4 vCPUs, summing to 52 s.", "Its runs, timed or not, include those on the perfect crystal, and the semilocal search for the defect's structures."]}}